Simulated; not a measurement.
{"formula": "LiAlSiO4·H2O", "space_group": "Pna2_1", "property": "effective masses", "method": {"name": "r²SCAN without spin–orbit coupling or phonons, as the bare bands' conductivity masses, averaged over each edge's carriers at 300 K", "program": "The DFT code and BoltzTraP2 26.3.1", "known_error": "We have no test on bands as narrow as its holes', whose masses depend strongly on the functional, and whose real carriers often hop as small polarons, while in our tests the electrons' masses of 12 semiconductors were 8% off HSE06's."}, "notes": ["A carrier's mass is the harmonic mean over directions.", "The distance to the next band is the least at one k-point, among the states within 0.1 eV of the edge.", "Coordinates of k are in the reciprocal axes of the conventional cell.", "The remaining notes are on the crystal's structure and ground state.", "The gap in r²SCAN is typically 20 to 30% too narrow, by our tests."], "structure": {"cell": {"a": 10.465, "b": 8.122, "c": 4.962}, "sites": [["Li", "4a", 0.1907, 0.1857, 0], ["Al", "4a", 0.1549, 0.5852, 0.0061], ["H", "4a", -0.019, 0.0471, 0.123], ["H", "4a", 0.0255, 0.8307, 0.3732], ["Si", "4a", 0.1441, 0.3751, 0.5072], ["O", "4a", 0.0042, 0.6662, 0.069], ["O", "4a", 0.0233, 0.0816, 0.9578], ["O", "4a", 0.1724, 0.3989, 0.1866], ["O", "4a", 0.184, 0.5447, 0.6639], ["O", "4a", 0.2305, 0.2245, 0.6222]], "relaxed_in": "r²SCAN", "starting_structure": "a measured one from the Crystallography Open Database"}, "values": {"electron_mass_mₑ": 0.52, "electron_density_of_states_mass_mₑ": 0.52, "effective_density_of_conduction_states_at_300_K_per_cm3": 9.3e+18, "conduction_bottom_at": "Γ", "distance_to_the_next_conduction_band_eV": 1.29, "hole_mass_mₑ": 7.6, "hole_masses_by_direction_mₑ": {"along a": 3.8, "along c": 14, "along b": 16}, "hole_density_of_states_mass_mₑ": 11, "effective_density_of_valence_states_at_300_K_per_cm3": 8.8e+20, "valence_top_at": "zone-boundary point k = (0, 0.5, 0.5)", "distance_to_the_next_valence_band_eV": 0.0}, "ground_state": {"method": "r²SCAN", "program": "dft", "energy_above_hull_meV_per_atom": 5, "magnetic_order": "none"}, "notes_on_the_results": {"notes": ["Two bands meet at the valence top, to within 5 meV."]}, "run_times": {"this_property": ["r²SCAN single point with band energies, 5 runs (40 atoms, 24 k-points): from 13 s (bands at 30 k-points) to 62 s (bands at 320 k-points) on 16 vCPUs (AMD EPYC), summing to 3.6 min.", "r²SCAN single point with band energies, 2 runs (40 atoms, 24 k-points): 19 s (bands at 1 k-point) and 24 s (bands at 6 k-points) on 4 vCPUs (AMD EPYC).", "BoltzTraP2, band interpolation and Boltzmann transport (40 atoms, 6 bands, 430 irreducible k-points): 11 s on 4 vCPUs (AMD EPYC).", "Together these used 61 vCPU-minutes."]}}